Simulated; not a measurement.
{"formula": "Hf2TaGe6", "space_group": "C222", "property": "electric field gradients and quadrupole couplings", "method": {"name": "r²SCAN", "program": "dft", "known_error": "In our tests on 74 crystals, 83 quadrupole couplings of various elements lay typically 10% from the measured ones, and within 25% four times in five, though small ones can be far off."}, "notes": ["The gradients are for atoms at rest. Vzz is the tensor's principal value of largest size. A coupling is the size of eQVzz/h, for the isotope's tabulated quadrupole moment Q (Stone, IAEA, INDC(NDS)-0833, 2021). A site's number counts its element's sites in the structure's order.", "Spin–orbit coupling is left out, which can move the gradients at and beside Hf and Ta. In our tests it moved some heavy elements' by next to nothing, and Bi's in Bi₂Se₃ by over half."], "caution": "Some of these results are doubtful; see the notes after them.", "structure": {"cell": {"a": 5.039, "b": 8.766, "c": 6.92}, "sites": [["Hf", "4k", 0.25, 0.25, 0.6662], ["Ta", "2a", 0, 0, 0], ["Ge", "4g", 0, 0.334, 0], ["Ge", "8l", 0.244, 0.4193, 0.3295]], "relaxed_in": "r²SCAN", "starting_structure": "a calculated one from the Alexandria database"}, "values": {"sites": {"Hf": {"Vzz_1e21_V_per_m2": 4.05, "asymmetry": 0.72, "isotope": "177Hf", "quadrupole_coupling_size_MHz": 330, "highest_NQR_line_MHz": 66.9}, "Ta": {"Vzz_1e21_V_per_m2": -7.42, "asymmetry": 0.07, "isotope": "181Ta", "quadrupole_coupling_size_MHz": 569, "highest_NQR_line_MHz": 122}, "Ge1": {"Vzz_1e21_V_per_m2": -10.1, "asymmetry": 0.45, "Vzz_axis": "at 62° to its shortest bond (to Ge)", "isotope": "73Ge", "quadrupole_coupling_size_MHz": 48.0, "highest_NQR_line_MHz": 7.87}, "Ge2": {"Vzz_1e21_V_per_m2": -8.84, "asymmetry": 0.66, "Vzz_axis": "at 71° to its shortest bond (to Ge)", "isotope": "73Ge", "quadrupole_coupling_size_MHz": 41.9, "highest_NQR_line_MHz": 6.74}}}, "ground_state": {"method": "r²SCAN", "program": "dft", "energy_above_hull_meV_per_atom": 56, "magnetic_order": "none"}, "notes_on_the_results": {"notes": ["By Löwdin's projections, Ge1's p orbital along the axis of Vzz holds 1.01 electrons, and the two across it 0.86 each on average; Ge2's p orbital along the axis of Vzz holds 1.01 electrons, and the two across it 0.86 each on average. These counts move charge from anions to cations, so they compare only between sites with like neighbours, and to about 0.03 electron. In our tests an imbalance of under 0.2 electron followed the gradient poorly.", "At Hf and Ta, a coarser mesh of k-points may change the gradient by up to a quarter, or by 0.04 × 10²¹ V/m² where it is small."]}, "run_times": {"this_property": ["r²SCAN single point with electric field gradients, 2 runs (9 atoms): 19 s (1,521 k-points) and 26 s (2,560 k-points) on 16 vCPUs (AMD EPYC).", "r²SCAN single point (9 atoms, 600 k-points): 54 s on 4 vCPUs (AMD EPYC).", "Together these used 16 vCPU-minutes."]}}